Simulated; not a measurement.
{"formula": "Bi", "space_group": "C2/m", "property": "dilute substitutional solute", "of": {"solute": "Mn"}, "method": {"name": "r²SCAN+rVV10 supercell, relaxed in a fixed cell and corrected for its strain", "program": "dft", "known_error": "In pure non-magnetic metals, plain r²SCAN missed 22 measured heats of solution by 0.13 eV on average and up to 0.5, 32 changes of volume by 0.6 Å³ and up to 3.8, with transition metals' the worst, and 18 bindings with a vacancy by 0.07 eV and up to 0.2, and all three heats at saturation were 0.3 to 0.7 eV too high."}, "notes": ["One atom of Mn took the place of one of Bi in a supercell of 48 atoms that repeats every 12.6 Å, and the atoms were relaxed in the fixed cell.", "The values leave out spin–orbit coupling."], "caution": "The crystal's structure or ground state is in some doubt; see the notes after the results.", "structure": {"cell": {"a": 6.79, "b": 6.233, "c": 3.318, "beta": 109.23}, "sites": [["Bi", "4i", 0.2411, 0, 0.1223]], "relaxed_in": "r²SCAN+rVV10", "starting_structure": "a calculated one from the Materials Project"}, "values": {"replaces": "Bi", "heat_of_solution_from_its_element_eV": 0.68, "the_same_with_the_replaced_atom_put_in_its_reference_form_eV": 0.61, "heat_of_solution_at_saturation_eV": null, "change_of_volume_Å3_per_solute_atom": -11.2, "solute_moment_μB": 4.3}, "ground_state": {"method": "r²SCAN+rVV10", "program": "dft", "energy_above_hull_meV_per_atom": 66, "magnetic_order": "none"}, "notes_on_the_results": {"notes": ["Its heat of solution is 0.68 eV, counted from antiferromagnetic δ-Mn (space group Im-3m, lower in r²SCAN+rVV10 than its usual form). At saturation the heat is 0.78 eV, with a chemical potential, counted from the element at 0 K, of −0.10 eV for Mn, in equilibrium with elemental Bi and solid MnBi from the Materials Project. The higher the heat at saturation, the less dissolves. The host lies 66 meV per atom above the reference form of its element. The replaced atom is counted as joining the host itself, but the solute's chemical potential at saturation is the one beside that form, so where a compound sets it, that heat is lower than it would be beside the host. The heat at saturation isn't settled for this form of the host, and is only for information.", "Relaxing moves the nearest atoms: 6 Bi by 0.15 to 0.70 Å inwards. The Mn ends 0.52 Å off the site, and as nearest neighbours has 7 Bi at 2.92 to 3.32 Å. By the cell's stress and the host's bulk modulus, each atom of Mn would shrink the crystal by 11.2 Å³, or 34% of a mean atom's volume. The solute is set against the supercell relaxed without it, which lies 0.05 eV above the undistorted crystal. The Mn has a moment of 4.26 μB. A real solute's may fluctuate or be screened, which this calculation can't show, and its size and heat depend on it. The cell has a net moment of 4.25 μB, along the solute's.", "No site between the atoms was calculated. The cell was relaxed again after the Mn had been pushed 0.3 Å off its place, so that no symmetry could hold it. That gained no more than 0.02 eV. A lower form may still have been missed. Zero-point motion and the entropy of vibrations are left out.", "The remaining notes are on the crystal's structure and ground state.", "Started from a learned potential's guess instead, DFT relaxes the crystal into another form, with space group Pm-3m and 33.80 Å³ per atom, which is 13 meV per atom lower.", "Another structure of this formula, a measured one (COD 9009658) in space group R-3m, lies 66 meV per atom below the crystal."]}, "run_times": {"this_property": ["Choice of a supercell: 3 s on 16 vCPUs (Intel Xeon).", "r²SCAN+rVV10 single point (2 atoms, 2,160 k-points): 16 s on 16 vCPUs (AMD EPYC).", "r²SCAN+rVV10 single point, 5 runs: from 13 s (2 atoms, 2,160 k-points) to 8.8 min (48 atoms, 90 k-points, spin-polarised) on 16 vCPUs (Intel Xeon), summing to 12 min.", "r²SCAN+rVV10 relaxation in a fixed cell, 4 runs (48 atoms, 12 k-points): from 2.1 min (6 steps) to 9.4 min (spin-polarised, 8 steps) on 16 vCPUs (Intel Xeon), summing to 21 min.", "Together these used 9.0 vCPU-hours.", "Its runs, timed or not, include those on the perfect crystal, but not any shared ones behind its elements' energies and its competing phases."]}}